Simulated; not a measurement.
{"formula": "TiNb", "space_group": "Pmma", "property": "relaxed structure and formation energy", "method": {"name": "r²SCAN", "program": "dft", "known_error": "On alloys and other crystals with few anions or none in our tests, it missed measured formation enthalpies by 0.05 eV per atom and volumes by 1.5% on average. Its competing phases and elements may have used any of our builds. Put on one zero, their energies agreed within 0.13 meV per atom in nine of ten, but about one magnetic run in fifty ended in another state."}, "notes": ["A learned potential took the relaxation's first steps, and DFT finished it. No distortion of lower symmetry was looked for, except any that an order of spins or orbitals brings, so the crystal may be unstable against one.", "The hull is built from a list of measured and predicted phases of these elements, in the same method. Most of those were relaxed by a learned potential and then loosely by DFT, which in a few left the potential's cell as it was.", "In our tests the cohesive energies of 22 transition metals missed by 0.4 eV per atom on average, and a compound carries its elements' errors in proportion.", "The states at the Fermi level are averaged over about 0.1 eV.", "A label such as Ti1 counts that element's sites, in the structure's order.", "The formation energy is relative to ω-Ti (lower in r²SCAN than its usual form) and bcc Nb.", "r²SCAN can give a metal moments that are too large, or that the real one lacks, and can choose the wrong order."], "values": {"formation_energy_eV_per_atom": 0.053, "energy_above_hull_meV_per_atom": 53, "cohesive_energy_eV_per_atom": 5.51, "band_gap_eV": 0.0, "states_at_fermi_level_per_eV_per_atom": 1.42, "unenhanced_sommerfeld_coefficient_mJ_per_K2_per_mol_of_atoms": 3.34, "density_g_per_cm3": 6.6, "volume_Å3_per_atom": 17.72, "magnetic_order": "antiferromagnetic", "kind_of_order_is_decided_in_this_method": true, "net_moment_μB_per_formula_unit": 0.0, "dimensions_of_bonding": 3, "is_polar": false, "nearest_neighbours_Å": {"Nb–Nb": 2.76, "Ti–Nb": 2.76}, "neighbours": {"Ti1": "11 Nb at 2.83 to 3.30 Å and 3 Ti (2 at 2.88 and 1 at 3.17 Å)", "Ti2": "5 Nb (2 at 2.76, 2 at 2.86 and 1 at 3.38 Å) and 9 Ti at 2.87 to 3.30 Å", "Ti3": "6 Nb (4 at 2.84, 1 at 3.17 and 1 at 3.23 Å) and 8 Ti (2 at 2.87, 2 at 2.89 and 4 at 3.30 Å)", "Nb1": "6 Nb (2 at 2.76 and 4 at 3.31 Å) and 8 Ti at 2.83 to 3.38 Å", "Nb2": "7 Ti (2 at 2.76, 4 at 2.84 and 1 at 3.23 Å) and 7 Nb (2 at 2.86, 4 at 3.31 and 1 at 3.34 Å)", "Nb3": "7 Nb (6 at 2.76 to 2.93 and 1 at 3.34 Å) and 7 Ti (2 at 2.86, 1 at 3.17 and 4 at 3.30 Å)"}, "lowest_mixture_of_other_formulas": [{"formula": "Nb", "share_of_atoms": 0.5}, {"formula": "Ti", "share_of_atoms": 0.5}], "energy_above_that_mixture_meV_per_atom": 53}, "measured": ["Measured on Ti0.5Nb0.5 (alloy, Im-3m): Sommerfeld coefficient 10.76 mJ/(K²·mol of atoms) (normal state, low-temperature specific heat).", "Measured on Ti0.5Nb0.5 (alloy, Im-3m): Sommerfeld coefficient 10.66 mJ/(K²·mol of atoms) (low-temperature specific heat).", "Measured on Ti0.5Nb0.5 (alloy, Im-3m): Sommerfeld coefficient 10.76 mJ/(K²·mol of atoms) (low-temperature specific heat)."], "structure": {"cell": {"a": 4.731, "b": 4.615, "c": 9.741}, "sites": [["Ti", "2e", 0.25, 0, 0.084], ["Ti", "2e", 0.25, 0, 0.4094], ["Ti", "2f", 0.25, 0.5, 0.5853], ["Nb", "2e", 0.25, 0, 0.756], ["Nb", "2f", 0.25, 0.5, 0.2538], ["Nb", "2f", 0.25, 0.5, 0.9112]], "relaxed_in": "r²SCAN", "before_relaxation": {"source": "a calculated one from the Open Quantum Materials Database", "space_group": "Pmma", "cell": {"a": 4.694, "b": 4.657, "c": 9.651}, "sites": [["Ti", "2e", 0.25, 0, 0.0872], ["Ti", "2e", 0.25, 0, 0.4066], ["Ti", "2f", 0.25, 0.5, 0.5822], ["Nb", "2e", 0.25, 0, 0.7555], ["Nb", "2f", 0.25, 0.5, 0.2604], ["Nb", "2f", 0.25, 0.5, 0.912]]}}, "notes_on_the_results": {"notes": ["Another structure of this formula, one from OQMD in space group P2_1/m, lies 13 meV per atom below the crystal. That structure has a formation energy of 0.040 eV per atom and 17.6 Å³ per atom, and is listed with 12 atoms in its primitive cell. On its own mesh of k-points, that structure's gap is zero in r²SCAN."]}, "run_times": {"relaxation_and_ground_state": ["The learned potential PET-MAD, first guess at the structure, which DFT may not use (12 atoms): 14 s on 4 vCPUs (Intel Xeon).", "r²SCAN single point, 21 runs (12 atoms): from 15 s (168 k-points, light settings) to 2.1 min (168 k-points, spin-polarised, light settings) on 4 vCPUs (Intel Xeon), summing to 22 min.", "r²SCAN single point, 19 runs (spin-polarised): from 12 s (12 atoms, 432 k-points) to 2.8 min (24 atoms, 96 k-points, light settings) on 16 vCPUs, summing to 17 min.", "r²SCAN relaxation, 6 runs (spin-polarised): from 27 s (12 atoms, 180 k-points, 7 steps) to 88 s (24 atoms, 120 k-points, 8 steps) on 16 vCPUs, summing to 5.8 min.", "r²SCAN single point, 2 runs (12 atoms, 168 k-points, spin-polarised, light settings): 1.9 to 5.7 min each on 4 vCPUs (Intel Xeon).", "r²SCAN single point, 9 runs (24 atoms, spin-polarised, light settings): from 25 s (84 k-points) to 4.5 min (96 k-points) on 16 vCPUs, summing to 15 min.", "r²SCAN single point with band energies (24 atoms, 216 k-points, bands at 134 k-points, spin-polarised): 62 s on 16 vCPUs (AMD EPYC).", "Together these used 12 vCPU-hours."]}}